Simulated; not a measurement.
{"formula": "CdI2", "space_group": "P3m1", "property": "Raman spectrum", "method": {"name": "harmonic modes at Γ, from force constants by displacements in r²SCAN+rVV10, and Born charges and Raman tensors by perturbation theory in r²SCAN, with Placzek's formula for a powder's areas at 532 nm and 300 K, off resonance", "program": "The DFT code, with our own scripts for the modes, their symmetries and their areas", "known_error": "In our tests on 40 insulators, half of 110 measured Raman lines were met within 1.4%, and nine in ten within 7%; the line of largest area was the one that is measured strongest in 8 of 10 crystals (whose spectra we took from memory), and no efficiency was set against a measured one."}, "notes": ["Strongest means of largest area. Widths aren't calculated, and a narrow line may stand taller.", "Only a few kinds of bond are examined in naming a mode's motion, so it may also stretch others.", "Polar modes are given at their transverse frequencies, with only the Raman area that is scattered within about 15 cm⁻¹ of those. Their longitudinal and oblique waves scatter at other frequencies, and are left out of the lines, the total and the shares.", "Stability away from Γ wasn't calculated.", "The values leave out spin–orbit coupling.", "The remaining notes are on the crystal's structure and ground state.", "The gap of a halide in r²SCAN+rVV10 is typically 25 to 35% too narrow, by our tests.", "With spin–orbit coupling a gap in r²SCAN+rVV10 is usually too narrow, so it needn't be nearer the real one than the gap without."], "caution": "Some of these results are doubtful; see the notes after them.", "values": {"lines_allowed_by_symmetry": 16, "strongest_line_cm-1": 112, "strongest_line_percent_of_area": 83, "strongest_line_efficiency_1e-9_per_cm_per_sr": 1800, "total_efficiency_1e-9_per_cm_per_sr": 2100, "lines": [{"frequency_cm-1": 14, "symmetry": "E", "area_percent_of_strongest": null, "kinetic_energy_and_motion": "I 67%, Cd 33%"}, {"frequency_cm-1": 14, "symmetry": "E", "area_percent_of_strongest": null, "kinetic_energy_and_motion": "I 67%, Cd 33%"}, {"frequency_cm-1": 28, "symmetry": "A1", "area_percent_of_strongest": null, "kinetic_energy_and_motion": "I 68%, Cd 32%"}, {"frequency_cm-1": 28, "symmetry": "A1", "area_percent_of_strongest": null, "kinetic_energy_and_motion": "I 68%, Cd 32%"}, {"frequency_cm-1": 53, "symmetry": "E", "area_percent_of_strongest": 6, "kinetic_energy_and_motion": "I 100%"}, {"frequency_cm-1": 53, "symmetry": "E", "area_percent_of_strongest": 12, "kinetic_energy_and_motion": "I 99%"}, {"frequency_cm-1": 57, "symmetry": "E", "area_percent_of_strongest": 2, "kinetic_energy_and_motion": "I 100%"}, {"frequency_cm-1": 85, "symmetry": "E", "area_percent_of_strongest": "<1", "kinetic_energy_and_motion": "Cd 69%, I 31%; stretches Cd–I"}, {"frequency_cm-1": 87, "symmetry": "E", "area_percent_of_strongest": "<1", "kinetic_energy_and_motion": "Cd 67%, I 33%; stretches Cd–I"}, {"frequency_cm-1": 87, "symmetry": "E", "area_percent_of_strongest": "<1", "kinetic_energy_and_motion": "Cd 66%, I 34%; stretches Cd–I"}, {"frequency_cm-1": 108, "symmetry": "A1", "area_percent_of_strongest": "<1", "kinetic_energy_and_motion": "I 100%"}, {"frequency_cm-1": 108, "symmetry": "A1", "area_percent_of_strongest": "<1", "kinetic_energy_and_motion": "I 100%"}, {"frequency_cm-1": 112, "symmetry": "A1", "area_percent_of_strongest": 100, "kinetic_energy_and_motion": "I 100%"}, {"frequency_cm-1": 135, "symmetry": "A1", "area_percent_of_strongest": "<1", "kinetic_energy_and_motion": "Cd 69%, I 31%; stretches Cd–I"}, {"frequency_cm-1": 150, "symmetry": "A1", "area_percent_of_strongest": "<1", "kinetic_energy_and_motion": "Cd 68%, I 32%; stretches Cd–I"}, {"frequency_cm-1": 150, "symmetry": "A1", "area_percent_of_strongest": "<1", "kinetic_energy_and_motion": "Cd 67%, I 33%; stretches Cd–I"}], "optical_modes_by_where_symmetry_allows_them": {"Raman and infrared": "8A1 + 8E"}, "mean_electronic_permittivity": 4.83}, "measured": ["Measured on CdI2 (phase not stated): electronic permittivity 4.6 (in the basal plane, infrared reflectivity).", "Measured on CdI2 (phase not stated): electronic permittivity 4.3 (along c, infrared reflectivity)."], "structure": {"cell": {"a": 4.247, "c": 20.684}, "sites": [["Cd", "1a", 0, 0, 0], ["Cd", "1a", 0, 0, 0.3334], ["Cd", "1b", "1/3", "2/3", 0.6666], ["I", "1a", 0, 0, 0.5835], ["I", "1b", "1/3", "2/3", 0.2503], ["I", "1b", "1/3", "2/3", 0.9169], ["I", "1c", "2/3", "1/3", 0.0832], ["I", "1c", "2/3", "1/3", 0.4165], ["I", "1c", "2/3", "1/3", 0.7498]], "relaxed_in": "r²SCAN+rVV10", "starting_structure": "a calculated one from the Materials Project"}, "ground_state": {"method": "r²SCAN+rVV10", "program": "dft", "energy_above_hull_meV_per_atom": 0, "magnetic_order": "none"}, "notes_on_the_results": {"notes": ["Its lines under 50 cm⁻¹ aren't counted among the strongest, in the shares or in the efficiencies. They lie close to the laser's own line, and their areas go nearly as the inverse square of an unsure frequency. As calculated, and in percent of the strongest line above 50 cm⁻¹, those areas are 14 at 14, 4 at 14, under 1 at 28 and under 1 at 28 cm⁻¹.", "In the vibration at 112 cm⁻¹, with the largest move of an atom taken as 0.1 Å, the first-order changes of length include +0.06 Å for Cd–I (2.99 to 3.00 Å long).", "For the three strongest lines above 50 cm⁻¹, the sites with at least 15% of the kinetic energy are: I4 (17%), I3 (17%), I6 (17%), I1 (17%), I5 (17%) and I2 (16%) in the A1 line at 112 cm⁻¹; I1 (33%), I6 (30%), I4 (19%) and I3 (17%) in the E line at 53 cm⁻¹; I2 (35%) and I5 (34%) in the E line at 53 cm⁻¹. An element's sites are numbered in the structure's order.", "With a least direct gap of only 2.86 eV in r²SCAN+rVV10, the Raman strengths are rough, and in our test a gap of 1.2 eV gave ZnO the wrong strongest line. They grow fast as a gap narrows, so any error in the gap shows in them, and a laser of 2.33 eV that is near the real gap, or above it, gives other strengths, by resonance.", "The lowest frequency is too near zero to tell whether the crystal would distort, since for such a vibration a real one under 20 cm⁻¹ can't be told from an imaginary one."]}, "run_times": {"this_property": ["r²SCAN+rVV10 finite-difference Γ-point phonons with their ground state (9 atoms, 98 k-points): 1.8 min on 16 vCPUs (Intel Xeon).", "r²SCAN DFPT permittivity and Born charges with their ground state (9 atoms, 98 k-points, further k-points of its own for the field's response): 47 s on 16 vCPUs (AMD EPYC).", "r²SCAN DFPT Raman tensors and χ⁽²⁾ with their ground state (9 atoms, 72 k-points, 162-point k-mesh for the density and further k-points of its own for the field's response): 5.8 min on 16 vCPUs (Intel Xeon).", "Together these used 2.2 vCPU-hours."]}}